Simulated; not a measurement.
{"formula": "PbO", "space_group": "Cmcm", "property": "one free layer's structure and bands, and the energy to peel it off the crystal", "method": {"name": "r²SCAN+rVV10, with HSE06 for the gap that is marked so", "program": "dft", "known_error": "In our tests its exfoliation energies lay within the wide scatter of measurements for three crystals and 35% under the one measurement for a fourth, the gaps of 11 monolayers were on average a fifth narrower than tunnelling spectra give on a substrate (which itself narrows them), and the ionisation energies of three dichalcogenides were within 0.15 eV of the usual values on a substrate, so that with the narrow gaps their affinities came out 0.4 to 0.6 eV too large, while wide-gap BN's ionisation energy was 1.5 eV too small. Those tests were all without HSE06."}, "notes": ["The layer's other figures leave out spin–orbit coupling.", "The layer was relaxed with about 14 Å of vacuum between its images, keeping its symmetry, and wasn't tested for distortions or unstable vibrations. Its cell is converged to about 0.3% by its stress, with any steps made between relaxations in fixed cells.", "The space group and the ground state are the bulk crystal's, as are the sizes of the errors in the later notes, though their warnings about the method hold for the layer too.", "The remaining notes are on the crystal's structure and ground state.", "The gap in r²SCAN+rVV10 is typically 20 to 30% too narrow, by our tests.", "With spin–orbit coupling a gap in r²SCAN+rVV10 is usually too narrow, so it needn't be nearer the real one than the gap without."], "caution": "Some of these results are doubtful; see the notes after them.", "structure": {"free_layer": {"layer_group_in_its_standard_setting": "p4/nmm", "cell": {"a": 3.475, "b": 3.475, "gamma": 90.0}, "columns": ["element", "x", "y", "height_Å"], "atoms": [["Pb", 0.5, 0.5, -1.391], ["Pb", 0.0, 0.0, 1.391], ["O", 0.0, 0.0, -0.817], ["O", 0.5, 0.5, 0.817]], "relaxed_in": "r²SCAN+rVV10"}, "bulk_crystal": {"cell": {"a": 3.471, "b": 12.591, "c": 3.497}, "sites": [["Pb", "4c", 0, 0.14, 0.25], ["O", "4c", 0, 0.3162, 0.25]], "relaxed_in": "r²SCAN+rVV10", "starting_structure": "a calculated one from the Open Quantum Materials Database"}}, "values": {"exfoliation_energy_meV_per_Å2": 18.5, "exfoliation_energy_meV_per_atom": 56, "exfoliation_energy_from_a_better_stacking_meV_per_Å2": 22.9, "layer_band_gap_eV": 2.75, "layer_gap_is_direct": null, "layer_least_direct_gap_eV": 2.81, "layer_least_direct_gap_at": "a point 0.8 of the way from Γ to X", "layer_band_gap_hse06_eV": 3.28, "layer_band_gap_with_spin_orbit_eV": 2.58, "layer_ionisation_energy_eV": 4.98, "layer_electron_affinity_eV": 2.23, "layer_magnetic_order": "none", "layer_thickness_between_outermost_nuclei_Å": 2.78, "layer_strain_when_freed_percent": {"least": -0.7, "greatest": 0.1}, "layer_spacing_in_the_crystal_Å": 6.3, "shortest_contact_between_layers_Å": 3.94}, "ground_state": {"method": "r²SCAN+rVV10", "program": "dft", "energy_above_hull_meV_per_atom": 53, "magnetic_order": "none"}, "notes_on_the_results": {"notes": ["By an estimate from runs of rigid layers, the crystal would gain 4.4 meV/Å² by sliding its layers to another stacking.", "The layer's gap comes out indirect, with its valence top at a point 0.8 of the way from Γ to X and its conduction bottom at a point 0.9 of the way from Γ to X, but by under 0.1 eV, too little for the method to settle.", "In HSE06, by the DFT code, at the same positions and without spin–orbit coupling, the layer's gap is 3.28 eV, direct or nearly so. The crystal's gap in HSE06 is 2.12 eV.", "In the DFT code's r²SCAN+rVV10, the layer's gap is 2.58 eV with spin–orbit coupling and 2.75 eV without.", "The shortest contact between the crystal's layers is Pb–Pb, which may be partly a chemical bond, unlike those in the van der Waals crystals of our tests.", "The remaining notes are on the crystal's structure and ground state.", "The crystal lies 53 meV per atom above another structure of this formula, a measured one (COD 9012701) in space group P4/nmm."]}, "run_times": {"this_property": ["r²SCAN+rVV10 single point, 16 runs (4 atoms): from 4 s (32 k-points, cell with vacuum) to 11 s (245 k-points) on 4 vCPUs, summing to 1.7 min.", "r²SCAN+rVV10 relaxation in a fixed cell, 3 runs (4 atoms, 49 k-points, cell with vacuum, 4 steps): 5 to 7 s each on 4 vCPUs, summing to 18 s.", "r²SCAN+rVV10 single point with band energies, 6 runs (4 atoms, 49 k-points, cell with vacuum): from 5 s (bands at 11 k-points) to 8 s (bands at 45 k-points) on 4 vCPUs, summing to 35 s.", "HSE06 single point with band energies, 2 runs (4 atoms): 10 s (189 k-points, bands at 7 k-points) and 12 s (50 k-points, bands at 4 k-points) on 16 vCPUs (AMD EPYC).", "r²SCAN+rVV10+SOC single point with band energies (4 atoms, 32 k-points, bands at 14 k-points, cell with vacuum): 8 s on 4 vCPUs (Intel Xeon).", "r²SCAN+rVV10+SOC single point with band energies (4 atoms, 32 k-points, with a search for the band edges over many further k-points, cell with vacuum): 4 s on 16 vCPUs (AMD EPYC).", "Together these used 18 vCPU-minutes."]}}